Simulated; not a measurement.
{"formula": "CePd5Al2", "space_group": "I4/mmm", "property": "orbital make-up of the electronic states", "method": {"name": "r²SCAN, with Löwdin's projections of the states", "program": "our DFT code", "known_error": "In our tests on 61 crystals, our DFT code and VASP agreed within 0.05 eV on a centre and 1 point on a share nine times in ten, but another choice of orbitals often changes a share by 10 to 60% of itself, and typically moves a centre by 0.1 eV, or by 0.3 for an early metal's d and 0.7 for a metal's p."}, "notes": ["Our DFT code projects the states on free atoms' orbitals, made orthogonal by Löwdin's method, and our own script averages over energy, so counts and shares are approximate.", "A shell's centre is the mean energy of the middle 80% of its filled states, over all its element's atoms, and its marks are the means around their 10% and 90% points. Its count includes its share of the bonds, so a formally empty shell has one too.", "Energies are from the Fermi level, and states are counted down to −12 eV, or −17 for Ce 5d and Al 3p. A shell may have gaps between its marks, so its centre is a mean and needn't be a level. Weight in a distant band can pull a mark far out, and the centre too.", "Densities of states are of both spins, and are converged to about 5%, except beside narrow peaks and in dips. Those at the Fermi level are averaged over about 0.1 eV, so beside a steep edge they take in its tail.", "The rest of the states lies in shells that aren't named, such as most elements' outer s, or in no orbital, as between the atoms. Most metals' empty p shells aren't projected on, so their neighbours' counts and shares take in part of that weight.", "The d shell of Ce is wide enough to take in part of the neighbours' states, so its weight in the filled states and at the Fermi level can be too high.", "These states are calculated without spin–orbit coupling, which would split Ce 4f.", "The remaining notes are on the crystal's structure and ground state.", "r²SCAN leaves the 4f electron of trivalent Ce at the Fermi level, which can make an insulator a metal. A partly filled 4f shell has several states in r²SCAN, and a calculation can end in one that is up to 0.1 eV per atom above the lowest.", "r²SCAN can give a metal moments that are too large, or that the real one lacks, and can choose the wrong order."], "structure": {"cell": {"a": 4.165, "c": 14.954}, "sites": [["Ce", "2a", 0, 0, 0], ["Pd", "2b", 0, 0, 0.5], ["Pd", "8g", 0, 0.5, 0.1467], ["Al", "4e", 0, 0, 0.2535]], "relaxed_in": "r²SCAN", "starting_structure": "a calculated one from the Materials Project"}, "values": {"filled_shells": {"Ce 5d": {"electrons_per_atom": 2.2, "centre_eV": -3.04, "lower_mark_eV": -5.0, "upper_mark_eV": -0.6}, "Ce 4f": {"electrons_per_atom": 1.1, "centre_eV": -0.63, "lower_mark_eV": -3.3, "upper_mark_eV": 0.0}, "Pd 4d": {"electrons_per_atom": 9.3, "centre_eV": -3.51, "lower_mark_eV": -5.1, "upper_mark_eV": -2.1}, "Al 3p": {"electrons_per_atom": 2.2, "centre_eV": -4.1, "lower_mark_eV": -7.5, "upper_mark_eV": -0.6}}, "states_at_the_fermi_level_per_eV_per_atom": 0.53, "mean_states_per_eV_per_atom_in_ranges_from_the_fermi_level": {"−1.5 to 0 eV": 0.4, "−0.3 to 0 eV": 0.64, "0 to 0.3 eV": 0.31, "0 to 1.5 eV": 0.94}, "shares_at_the_fermi_level_percent": {"Ce 4f": 56, "Pd 4d": 17, "Al 3p": 12, "Ce 5d": 6, "the rest": 9}, "states_at_the_fermi_level_per_eV_per_atom_of_its_element": {"Ce 5d": 0.26, "Ce 4f": 2.37, "Pd 4d": 0.14, "Al 3p": 0.25}}, "ground_state": {"method": "r²SCAN", "program": "our DFT code", "energy_above_hull_meV_per_atom": 0, "magnetic_order": "ferromagnetic", "kind_of_order_is_decided_in_this_method": false}, "notes_on_the_results": {"notes": ["Within 1.5 eV of the Fermi level the density of states, per eV and atom and averaged over about 0.1 eV, is highest (3.57) at the upper end of that range. Within 1.5 eV of the Fermi level it is lowest (0.26) at +0.30 eV."]}, "run_times": {"this_property": ["Our DFT code, r²SCAN single point with density of states (16 atoms, 405 k-points, 2,048-point k-mesh for the density of states, spin-polarised): 12 min on 16 vCPUs (AMD EPYC)."]}}